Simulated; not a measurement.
{"formula": "BaS3", "space_group": "P-42_1m", "property": "point defect", "of": {"defect": "Cl on S's site", "site": ["S", "4e", 0.1797, 0.6797, 0.4775]}, "method": {"name": "r²SCAN+rVV10 supercell at one k-point, searched from several starting structures in PBEsol, corrected for its size, and set against HSE06's band edges", "program": "VASP 6.6.1, with our DFT code for the band edges and the permittivity, and pydefect 0.10.1 for the correction", "known_error": "Twenty donors' levels were 0.15 eV from measured ones on average, but the seven deeper than 0.1 eV were 0.4 off and the worst 1.4, and localised holes were up to 0.8 eV too deep; formation energies were 0.5 eV off for Schottky and Frenkel pairs, nearly all in halides, and a like calculation of neutral oxygen vacancies was 0.8 eV off."}, "notes": ["Charges from +1 to −1 were calculated, in a supercell of 48 atoms whose images lie 9.7 Å apart. There, at one mean-value k-point, away from Γ, VASP relaxed eleven defect structures with PBEsol, and then, with r²SCAN+rVV10, the best at each charge that the defect held. A relaxation stops, often at its first step in the second functional, once it is predicted to gain under 4 meV more in the first or 8 meV in the second, and that gain is counted. One that runs out of steps may have up to 50 meV left. The size correction (after Kumagai and Oba) uses a static permittivity of 10.1 to 11.8 by axis. Of two sites it is on the one that is lowest at a charge of +1, by 1.04 eV in PBEsol. Its other charges were started only there, and on another site its levels may differ.", "The remaining notes are on the crystal's structure and ground state.", "The gap in r²SCAN+rVV10 is typically 20 to 30% too narrow, by our tests."], "caution": "Some of these results are doubtful; see the notes after them.", "values": {"host_band_gap_eV": 2.47, "stable_charges": [1, 0, -1], "transition_levels": [{"charges": "+1/0", "above_valence_band_eV": null, "below_conduction_band_eV": null}, {"charges": "0/-1", "above_valence_band_eV": 1.18, "below_conduction_band_eV": 1.29, "kind": "hole localised at the defect"}], "formation_energy_with_fermi_level_at_valence_band_top_eV": {"+1": 0.72, "0": 1.09, "-1": 2.27}, "formation_energy_with_fermi_level_in_mid_gap_eV": 1.03, "growth_for_these_energies": {"favours_the_defect": "most", "chemical_potentials_from_elements_at_0_K_eV": {"Cl": -1.9, "S": 0.0}, "in_equilibrium_with": ["elemental S", "solid BaCl₂ from the Materials Project"]}, "unpaired_electrons": {"+1": 0, "0": 1, "-1": 0}, "capture_of_a_carrier": {"charge_before": 0, "captures": "electron", "zero_phonon_line_eV": 1.29, "relaxation_energy_eV": 0.48, "mean_phonon_energy_meV": 30, "huang_rhys_factor": 15.8, "classical_barrier_to_nonradiative_capture_eV": 0.34, "emission_peak_if_radiative_eV": 0.81, "emission_width_at_300_K_eV": 0.39}}, "structure": {"cell": {"a": 6.874, "c": 4.16}, "sites": [["Ba", "2a", 0, 0, 0], ["S", "2c", 0, 0.5, 0.2069], ["S", "4e", 0.1797, 0.6797, 0.4775]], "relaxed_in": "r²SCAN+rVV10", "starting_structure": "a calculated one from the Materials Project"}, "ground_state": {"method": "r²SCAN+rVV10", "program": "our DFT code", "energy_above_hull_meV_per_atom": 0, "magnetic_order": "none"}, "notes_on_the_results": {"notes": ["Aligned by the mean electrostatic potential, HSE06's valence-band top lies 0.44 eV below r²SCAN+rVV10's, and its conduction-band bottom 0.30 eV above r²SCAN+rVV10's, whose gap is 1.73 eV with the supercell's settings. Unless it is said below, a deep level stays put while those edges move, so its depth changes by that edge's shift.", "The level (+1/0) isn't settled, since if the localised hole comes out too deep, it comes out too near the valence band. The crossing (+1/−1) doesn't depend on that, and lies 0.77 eV above the valence-band top. At the level (0/−1) the hole is localised on a bonded pair of S that were 2.09 Å apart. Its energy is taken from the orbital that it empties, in the distorted cell with that orbital filled, since r²SCAN would spread it out, and moves with the valence-band top from r²SCAN to HSE06.", "At a charge of +1, it has 2 S at 2.88 to 3.39 Å and 4 Ba at 3.20 to 3.26 Å, where S had 2 S at 2.08 to 3.38 Å and 4 Ba at 3.21 to 3.33 Å, and one S atom has moved 0.8 Å away from the defect's site. At a charge of −1, it has 4 Ba at 3.06 to 3.26 Å and 8 S at 3.08 to 3.70 Å, where S had 7 S at 2.08 to 3.58 Å and 2 Ba at 3.21 Å, and lies 0.5 Å off the site. At a charge of 0 the defect has the localised hole. It is shared by two S that were already bonded, and hold 48% and 22% of its orbital. Their bond shortens from 2.09 to 2.01 Å. The first S's 4 bonds to Ba, of 3.15 to 3.53 Å, lengthen by between 0.08 and 0.21 Å.", "At a charge of 0 the defect can capture an electron from the conduction-band bottom, which frees 1.29 eV. The atoms then move, by 3.9 amu^½ Å in mass-weighted distance, and give 0.48 eV to phonons, so the emission peaks at 0.81 eV. Of that relaxation, 0.16 eV is the correction for the cell's size, mostly for the ions' polarisation beyond it. The motion and its forces are only those within the cell. By the forces that set off that motion, the phonons' mean energy is 30 meV, and so the Huang–Rhys factor is 16. That makes the band 0.28 eV wide at half its height in the cold, and 0.39 eV at 300 K. The two states' parabolas cross 0.34 eV up, which is the classical barrier to capture without light. Any error in HSE06's gap passes into these energies. Stiff modes rule the phonons' mean energy, so the Huang–Rhys factor is a lower bound. The electron is taken from its band's edge, though by this method it first traps itself in this crystal, by 0.35 eV, which would lower the zero-phonon line by as much. In our tests in GaN, this method's emission peaks were 0.15 to 0.9 eV too low.", "These numbers aren't settled, and are only for information. Counted from the valence-band top, the runs put the level (+1/0) at 0.36 eV.", "Cl₂ is taken as no richer than at 1000 K and 1 bar, and all else is at 0 K. With the Fermi level less than 0.20 eV below the conduction-band bottom its energy is below zero, so it would form until it had pushed the Fermi level back.", "Only the nearest neighbours are listed, so longer bonds may be left out. HSE06 often makes so wide a gap too narrow, by a few tenths of an eV or, in the widest, by over 2 eV, so levels may lie further from one edge or both than is given, and one just inside the true gap may be missed. The edges' error also passes into the formation energies of charged states, and of those with a shallow or localised carrier.", "The remaining notes are on the crystal's structure and ground state.", "Learned potentials relaxed some other structures of this formula and put them higher, and DFT didn't calculate them, so one may still be lower."]}, "run_times": {"this_property": ["Our DFT code, r²SCAN single point, 2 runs (8 atoms): 5 s (48 k-points) and 9 s (192 k-points) on 4 vCPUs (AMD EPYC).", "Our DFT code, r²SCAN single point with band energies, 4 runs (8 atoms): from 6 s (48 k-points, bands at 5 k-points) to 11 s (48 k-points, bands at 54 k-points) on 4 vCPUs (AMD EPYC), summing to 32 s.", "Our DFT code, HSE06 single point with band energies (8 atoms, 54 k-points, bands at 1 k-point): 25 s on 16 vCPUs (AMD EPYC).", "Our DFT code, r²SCAN DFPT Γ-point phonons, permittivity and Born charges with their ground state (8 atoms, 72 k-points, further k-points of its own for the field's response): 16 s on 16 vCPUs (AMD EPYC).", "pydefect, finite-size charge corrections, 23 runs: 2 to 3 s each on 4 vCPUs, summing to 58 s.", "Its runs, timed or not, include those on the perfect crystal, and any on an element, but not those behind its hull of competing phases."]}}